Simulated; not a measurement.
{"formula": "CdIn2UCl8", "space_group": "P2/m", "property": "magnetic ground state among collinear orders", "method": {"name": "r²SCAN+U (U = 1 eV on uranium)", "program": "dft", "known_error": "On oxides and halides of Ce and uranium we have tested it on only two measured magnets, which are too few to give its error."}, "notes": ["The moments are spins alone, and a site's is that within a sphere whose radius is about 0.4 of its atom's shortest bond.", "The values with spin–orbit coupling rest on a further run, with no atom moved and the spins started along c. All the others leave it out. A small change in an actinide's spin doesn't show that the coupling matters little.", "The moments on uranium are the spins alone, without the orbital moment, which opposes the spin and is usually as large or larger. The real moments on uranium, and their order, may be quite different, or they may vanish.", "In our tests on UO₂, CeO₂ and CeF₃, the gap in r²SCAN+U was about 1 to 3 eV too narrow (against the measured gaps in Chen and Kaltsoyannis, J. Phys. Chem. C 126, 11426, 2022; Lukens et al., Chemical Science, 2023; and Itoh et al., Journal of Luminescence, 2009)."], "caution": "Some of these results are doubtful; see the notes after them.", "values": {"magnetic_order": "ferromagnetic", "kind_of_order_is_decided_in_this_method": false, "net_moment_μB_per_formula_unit": 2.0, "magnetisation_T": 0.06, "site_moments_μB": {"U": 1.88}, "with_spin_orbit": {"sizes_of_spin_moments_μB": {"U": 1.75}, "net_spin_moment_μB_per_formula_unit": 1.89}, "without_it_on_the_same_k_points": {"sizes_of_spin_moments_μB": {"U": 1.88}, "net_spin_moment_μB_per_formula_unit": 2.0}, "list_of_orders": [{"order": "parallel spins", "energy_meV_per_magnetic_atom": 0}, {"order": "spins opposed in none of the U–U pairs at 6.58 Å, all at 7.08 Å and all at 8.36 Å", "energy_meV_per_magnetic_atom": 0.1}, {"order": "spins opposed in all of the U–U pairs at 6.58 Å, none at 7.08 Å and all at 8.36 Å", "energy_meV_per_magnetic_atom": 0.1}, {"order": "spins opposed in none of the U–U pairs at 6.58 Å, all at 7.08 Å and none at 8.36 Å", "energy_meV_per_magnetic_atom": 0.1}]}, "structure": {"cell": {"a": 6.58, "b": 8.363, "c": 7.084, "beta": 92.67}, "sites": [["Cd", "1a", 0, 0, 0], ["In", "2l", 0.5, 0.2343, 0.5], ["U", "1b", 0, 0.5, 0], ["Cl", "2m", 0.1982, 0, 0.2955], ["Cl", "2n", 0.2212, 0.5, 0.3224], ["Cl", "4o", 0.2309, 0.2691, 0.8718]], "relaxed_in": "r²SCAN+U (U = 1 eV on uranium)", "starting_structure": "a calculated one from the Alexandria database"}, "ground_state": {"method": "r²SCAN+U", "program": "dft", "energy_above_hull_meV_per_atom": 96}, "notes_on_the_results": {"notes": ["By their coarse meshes of k-points, the list's energies can be several meV off.", "The lowest orders that were compared lie within 1 meV per magnetic atom of each other, so in this method the crystal would order only below about 10 K, if at all, unless other pairs of spins couple more strongly.", "The magnetic order is undecided, since the lowest states are too close to rank with confidence. One of them has opposed spins and no net moment, and the values are for another.", "This is the lowest state found from nine collinear starts. The list's distances and energies, per U, are from rougher runs with fewer k-points, on the structure relaxed from parallel spins. With the full k-points, and relaxed only where that promised a gain, the best other state lies within 0.1 meV per U of it. The gap depends on the order: in r²SCAN+U and on the same k-points, another state, with opposed spins and no net moment, has a gap that is 0.12 eV wider. The list leaves out further states, from +0.1 up.", "The electrons with a U may settle in several states, and this is the lowest that a search found in this cell."]}}